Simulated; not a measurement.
{"formula": "Ti3Ni2Si3", "space_group": "Cmcm", "property": "band gap", "method": {"name": "HSE06, without phonons or spin–orbit coupling", "program": "dft", "known_error": "In our tests HSE06 closed several narrow gaps, of up to 0.3 eV, and an optical one of 0.75 eV. A zero can also be false where the real crystal has a lower symmetry."}, "values": {"band_gap_eV": 0.0}, "structure": {"cell": {"a": 3.698, "b": 9.543, "c": 12.271}, "sites": [["Ti", "4c", 0, 0.138, 0.25], ["Ti", "8f", 0, 0.4307, 0.1182], ["Ni", "8f", 0, 0.2779, 0.5886], ["Si", "4c", 0, 0.8473, 0.25], ["Si", "8f", 0, 0.1089, 0.0429]], "relaxed_in": "r²SCAN", "starting_structure": "a guess, made by putting other elements into another crystal's structure, and relaxing or resizing it with learned potentials"}, "ground_state": {"method": "r²SCAN", "program": "dft", "energy_above_hull_meV_per_atom": 34, "band_gap_eV": 0.0, "magnetic_order": "none"}, "run_times": {"this_property": ["HSE06 single point with band energies (16 atoms, 96 k-points, bands at 7 k-points): 45 s on 16 vCPUs (AMD EPYC)."]}}